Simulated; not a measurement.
{"formula": "GeSi", "crystal": "ordered SiGe", "space_group": "F-43m", "property": "how much a point defect lowers the lattice thermal conductivity", "of": {"defect": "Co on Ge's site", "site": "4a (0, 0, 0)", "charge": 0, "unpaired_electrons": 1, "guest's_distance_from_that_site_in_r²SCAN_Å": 0.05, "masses_amu": {"Co": 58.9, "Ge": 72.6}, "1e20_per_cm3_as_percent_of_the_atoms": 0.21}, "series": ["Defects on Ge's site in ordered SiGe, at a charge of 0, as scatterers of heat", "Co on Ge's site in ordered SiGe, at each charge, as a scatterer of heat", "Co on Ge's site in different crystals, at a charge of 0, as a scatterer of heat"], "method": {"programs": "VASP 6.6.1 for the forces, phono3py 4.13 for three-phonon scattering and the Boltzmann equation, FourPhonon 1.3 for four-phonon scattering, and our own scripts for the sum over the three lowest branches, isotope scattering (by Tamura's formula), relaxations, force constants and T-matrix", "steps": ["The defect's spin and starting structure were taken from a separate search of ours in VASP, among several structures. By that search's energies in r²SCAN, set against HSE06's band edges, this is its stable charge for Fermi levels from 0.06 to 0.51 eV above the valence-band top, in a gap of 1.09 eV.", "It was relaxed in r²SCAN in supercells of 64 and 216 sites, and from r²SCAN's structure in HSE06 and in PBEsol in 64, each at that method's own lattice constants, with its spin held. Since one k-point can distort a defect in the small supercell, r²SCAN relaxed it there with 4 symmetric ones, and the force that one alone then leaves was taken out of the other two methods' relaxations. Its distances and stretching constants are given for the large supercell in r²SCAN, and for the small one in the other two. ", "In each of those, force constants were calculated for the guest and its first neighbours, and for any far-moved or spin-bearing atoms and their neighbours, by moves of ±0.02 Å, with symmetry used for equivalent atoms. In r²SCAN's small supercell that was done for the nearest 17 atoms, out to about the second neighbours, and every method takes the outer ones' part from there. HSE06 and PBEsol take the change from the small supercell to the large one from r²SCAN. Further out, to about 11 Å, the change in the force constants comes from the defect's strain and the pure crystal's third-order constants.", "Each phonon's rate of scattering is the T-matrix's, which holds to all orders for one defect in an endless crystal (after Mingo and others, 2010). It's averaged over the defect's orientations, multiplied by the concentration, and added to the phonon's other rates. A rate that is given for a frequency is a weighted mean over the phonons within about 12% of it, each scaled to it as the fourth power (or within about 20% and as the square, for the pure crystal's). So near a sharp resonance it can be far from the rate at that very frequency. Mass and bonds interfere, so their separate parts don't add up to the whole. A resonance here is a frequency at which one scattering channel's phase shift rises through an odd multiple of π/2, where that channel scatters as strongly as it can. It may be sharp or very broad, and is counted only if the shift goes on by at least 0.1π before it falls back. The shifts are found with the crystal's spectrum smoothed over about 0.2% of its highest frequency, so a resonance that needs a sharper feature of that spectrum, such as a flat band's edge, isn't counted. In 200 tests on coarser grids of frequencies and wavevectors, 96% gave the same result within 3%. In the others the lowest resonance moved by up to 60%, or was found on only one grid.", "The pure crystal was relaxed in each method, at 0 K and with no thermal expansion. HSE06's was relaxed in r²SCAN with the hybrid's change in the forces and stress added, as found in a supercell of 64 atoms.", "Its harmonic force constants come from moving each atom by ±0.02 Å, in r²SCAN in a supercell of 216 atoms. HSE06's and PBEsol's are those, plus the method's own difference from r²SCAN in 64 atoms. Each supercell has one k-point, away from Γ, and a cutoff of 420 eV. The host's Ge has its d shell in the PAW core. The dipoles' long-range part has VASP's Born charges in PBEsol, and the electronic permittivity in r²SCAN from our DFT code.", "Its third- and fourth-order constants were fitted to the forces in small, randomly shaken supercells, in r²SCAN and in PBEsol. HSE06 has no fit of its own. It takes r²SCAN's, with the third order multiplied by 1.01, the ratio of the two methods' cubic forces in one shaken supercell.", "The conductivity is the lattice's alone, with three-phonon, four-phonon and natural isotope scattering, and is a mean over directions unless one is named. Relaxation times were summed over a mesh of 29,791 wavevectors, except in the three lowest branches, which our own script summed over 6,000 distinct ones that crowd towards Γ. There the three- and four-phonon rates are interpolated, with the three-phonon ones near Γ calculated on meshes two and four times as fine. For longer waves than were calculated, both are taken to fall as the square of the frequency. What the full solution of the Boltzmann equation adds to the relaxation times' result was taken from a mesh of 9,261 wavevectors, and the tunnelling between branches was added."], "known_error": "This method missed our pass mark against measurements at 300 K. For 11 impurities that give few free carriers, r²SCAN's added thermal resistivity is typically off by a factor of 1.6, either way, where the mark was 1.5. The worst three are off by 2.5 to 3, and the conductivity itself typically by 22%. Of 21 pairs of their samples that differ clearly, 15 are in the right order. A twelfth impurity gave no result. The change in the force constants is cut off beyond the nearest atoms, in every method alike. Against r²SCAN's own forces for a frozen sound wave, on ten dopants, that put the bonds' part of the scattering off by about 10% in the middle of the acoustic band, and by a typical factor of 1.5 (2.7 at worst) at the lowest frequencies tested, either way. Against published calculations of 12 defects, r²SCAN's added resistivity is within 40% for nine. For three shallow dopants it's about two to four times smaller than theirs, which we haven't explained."}, "results": {"r²SCAN": {"mean_conductivity_at_300_K_W_per_m_K": {"pure": 128, "1e17 per cm³": 125, "1e18 per cm³": 112, "1e19 per cm³": 78.1, "1e20 per cm³": 35.4, "1e21 per cm³": 11.6}, "defects_per_cm3_that_lower_it_by": {"a tenth": 6.9e+17, "half": 2.1e+19}, "with_1e20_defects_per_cm3": {"fall_at_300_K_percent": 72, "added_thermal_resistivity_at_300_K_m_K_per_kW": 20, "conductivity_at_300_K_with_part_of_the_scattering_W_per_m_K": {"the change of mass alone": 121, "the change of the bonds alone": 35.2}, "other_conductivities_W_per_m_K": {"at 200 K": {"pure": 194, "with_defects": 46.8}, "at 400 K": {"pure": 95.0, "with_defects": 29.7}, "at 600 K": {"pure": 61.1, "with_defects": 23.1}, "with boundaries that limit free paths to 20 nm, at 300 K": {"pure": 10.5, "with_defects": 7.65}, "with boundaries that limit free paths to 100 nm, at 300 K": {"pure": 29.5, "with_defects": 14.8}, "with boundaries that limit free paths to 1000 nm, at 300 K": {"pure": 73.1, "with_defects": 22.2}}, "below_which_half_of_the_heat_is_carried_by_relaxation_times_at_300_K": {"frequency_THz": {"pure": 2.1}, "free_path_nm": {"pure": 780}}, "mean_scattering_rates_of_phonons_at_300_K_per_ns": {"0.5 THz": {"by_the_defects": 0.25, "by_their_mass_alone": 0.00034, "by_their_bonds_alone": 0.25, "in_the_pure_crystal": 0.74}, "1 THz": {"by_the_defects": 6.4, "by_their_mass_alone": 0.0058, "by_their_bonds_alone": 6.5, "in_the_pure_crystal": 1.9}, "1.5 THz": {"by_the_defects": 120, "by_their_mass_alone": 0.033, "by_their_bonds_alone": 130, "in_the_pure_crystal": 2.6}, "2 THz": {"by_the_defects": 200, "by_their_mass_alone": 0.14, "by_their_bonds_alone": 190, "in_the_pure_crystal": 4.0}, "3 THz": {"by_the_defects": 62, "by_their_mass_alone": 1.9, "by_their_bonds_alone": 66, "in_the_pure_crystal": 22}, "4 THz": {"by_the_defects": 68, "by_their_mass_alone": 4.4, "by_their_bonds_alone": 69, "in_the_pure_crystal": 33}}}, "lowest_resonance": {"frequency_THz": 1.8}, "the_guest's_neighbours": [{"to": "4 Si", "distance_Å": 2.24, "stretching_constant_eV_per_Å2": 7.8}], "Ge's_neighbours_in_the_pure_crystal": [{"to": "4 Si", "distance_Å": 2.4, "stretching_constant_eV_per_Å2": 7.3}], "principal_stiffnesses_against_moving_that_atom_alone_eV_per_Å2": {"Co": [12.6, 12.6, 15.2], "Ge in the pure crystal": [12.7, 12.7, 12.7]}}, "HSE06": {"mean_conductivity_at_300_K_W_per_m_K": {"pure": 133, "1e17 per cm³": 131, "1e18 per cm³": 117, "1e19 per cm³": 81.8, "1e20 per cm³": 35.9, "1e21 per cm³": 11.3}, "defects_per_cm3_that_lower_it_by": {"a tenth": 7e+17, "half": 2.1e+19}, "with_1e20_defects_per_cm3": {"fall_at_300_K_percent": 73, "added_thermal_resistivity_at_300_K_m_K_per_kW": 20, "conductivity_at_300_K_with_part_of_the_scattering_W_per_m_K": {"the change of mass alone": 126, "the change of the bonds alone": 35.2}, "other_conductivities_W_per_m_K": {"at 200 K": {"pure": 203, "with_defects": 47.2}, "at 400 K": {"pure": 99.5, "with_defects": 30.3}, "at 600 K": {"pure": 64.4, "with_defects": 23.8}, "with boundaries that limit free paths to 20 nm, at 300 K": {"pure": 10.7, "with_defects": 7.74}, "with boundaries that limit free paths to 100 nm, at 300 K": {"pure": 30.5, "with_defects": 14.9}, "with boundaries that limit free paths to 1000 nm, at 300 K": {"pure": 75.5, "with_defects": 22.0}}, "below_which_half_of_the_heat_is_carried_by_relaxation_times_at_300_K": {"frequency_THz": {"pure": 2.2}, "free_path_nm": {"pure": 810}}, "mean_scattering_rates_of_phonons_at_300_K_per_ns": {"0.5 THz": {"by_the_defects": 0.29, "by_their_mass_alone": 0.00033, "by_their_bonds_alone": 0.29, "in_the_pure_crystal": 0.68}, "1 THz": {"by_the_defects": 8.1, "by_their_mass_alone": 0.0057, "by_their_bonds_alone": 8.1, "in_the_pure_crystal": 1.9}, "1.5 THz": {"by_the_defects": 170, "by_their_mass_alone": 0.032, "by_their_bonds_alone": 180, "in_the_pure_crystal": 2.6}, "2 THz": {"by_the_defects": 180, "by_their_mass_alone": 0.13, "by_their_bonds_alone": 180, "in_the_pure_crystal": 3.8}, "3 THz": {"by_the_defects": 68, "by_their_mass_alone": 1.8, "by_their_bonds_alone": 76, "in_the_pure_crystal": 22}, "4 THz": {"by_the_defects": 66, "by_their_mass_alone": 4.3, "by_their_bonds_alone": 70, "in_the_pure_crystal": 30}}}, "lowest_resonance": {"frequency_THz": 1.8}, "the_guest's_neighbours": [{"to": "1 Si", "distance_Å": 2.32, "stretching_constant_eV_per_Å2": 7.1}, {"to": "3 Si", "distance_Å": 2.34, "stretching_constant_eV_per_Å2": 5.3}], "Ge's_neighbours_in_the_pure_crystal": [{"to": "4 Si", "distance_Å": 2.4, "stretching_constant_eV_per_Å2": 7.7}], "principal_stiffnesses_against_moving_that_atom_alone_eV_per_Å2": {"Co": [9.7, 9.7, 12.5], "Ge in the pure crystal": [13.1, 13.1, 13.1]}}, "PBEsol": {"mean_conductivity_at_300_K_W_per_m_K": {"pure": 107, "1e17 per cm³": 106, "1e18 per cm³": 95.7, "1e19 per cm³": 68.9, "1e20 per cm³": 33.1, "1e21 per cm³": 11.9}, "defects_per_cm3_that_lower_it_by": {"a tenth": 8.9e+17, "half": 2.6e+19}, "with_1e20_defects_per_cm3": {"fall_at_300_K_percent": 69, "added_thermal_resistivity_at_300_K_m_K_per_kW": 21, "conductivity_at_300_K_with_part_of_the_scattering_W_per_m_K": {"the change of mass alone": 102, "the change of the bonds alone": 33.0}, "other_conductivities_W_per_m_K": {"at 200 K": {"pure": 168, "with_defects": 44.7}, "at 400 K": {"pure": 77.5, "with_defects": 27.2}, "at 600 K": {"pure": 48.1, "with_defects": 20.5}, "with boundaries that limit free paths to 20 nm, at 300 K": {"pure": 9.7, "with_defects": 6.93}, "with boundaries that limit free paths to 100 nm, at 300 K": {"pure": 26.1, "with_defects": 13.1}, "with boundaries that limit free paths to 1000 nm, at 300 K": {"pure": 61.0, "with_defects": 19.8}}, "below_which_half_of_the_heat_is_carried_by_relaxation_times_at_300_K": {"frequency_THz": {"pure": 1.9}, "free_path_nm": {"pure": 840}}, "mean_scattering_rates_of_phonons_at_300_K_per_ns": {"0.5 THz": {"by_the_defects": 0.27, "by_their_mass_alone": 0.00043, "by_their_bonds_alone": 0.27, "in_the_pure_crystal": 0.9}, "1 THz": {"by_the_defects": 7.8, "by_their_mass_alone": 0.0074, "by_their_bonds_alone": 8.0, "in_the_pure_crystal": 2.1}, "1.5 THz": {"by_the_defects": 190, "by_their_mass_alone": 0.045, "by_their_bonds_alone": 210, "in_the_pure_crystal": 2.7}, "2 THz": {"by_the_defects": 96, "by_their_mass_alone": 0.23, "by_their_bonds_alone": 90, "in_the_pure_crystal": 7.5}, "3 THz": {"by_the_defects": 81, "by_their_mass_alone": 3.4, "by_their_bonds_alone": 83, "in_the_pure_crystal": 34}, "4 THz": {"by_the_defects": 73, "by_their_mass_alone": 4.9, "by_their_bonds_alone": 73, "in_the_pure_crystal": 35}}}, "lowest_resonance": {"frequency_THz": 1.7}, "the_guest's_neighbours": [{"to": "1 Si", "distance_Å": 2.21, "stretching_constant_eV_per_Å2": 8.8}, {"to": "3 Si", "distance_Å": 2.22, "stretching_constant_eV_per_Å2": 7.9}], "Ge's_neighbours_in_the_pure_crystal": [{"to": "4 Si", "distance_Å": 2.41, "stretching_constant_eV_per_Å2": 7.2}], "principal_stiffnesses_against_moving_that_atom_alone_eV_per_Å2": {"Co": [13.4, 13.4, 15.9], "Ge in the pure crystal": [12.0, 12.0, 12.0]}}}, "agreement": "At 300 K, 1e20 of these defects per cm³ lower the mean conductivity by 72% in r²SCAN, 73% in HSE06 and 69% in PBEsol. So the methods agree closely on the added resistivity, whose largest value is 1.03 times the smallest. Beside that of the Ge that it replaces, the guest's mean stiffness is 6% higher in r²SCAN, 19% lower in HSE06 and 19% higher in PBEsol, so they disagree on that change's sign. In every method the change of the bonds alone scatters more than that of mass. The lowest resonance is at 1.8 THz in r²SCAN, 1.8 THz in HSE06 and 1.7 THz in PBEsol.", "structure": {"host": {"cell_in_Å": {"r²SCAN": {"a": 5.553}, "HSE06": {"a": 5.546}, "PBEsol": {"a": 5.56}}, "sites_in_r²SCAN": [["Ge", "4a", 0.0, 0.0, 0.0], ["Si", "4c", 0.25, 0.25, 0.25]], "starting_structure": "a calculated one from the Materials Project"}, "the_guest's_place_in_r²SCAN_as_fractions_of_the_cell": [0.995, 0.995, 0.005], "nearby_atoms_in_r²SCAN_in_Å_from_the_guest_with_x_along_a_and_y_in_the_plane_of_a_and_b": [["Co", 0.0, 0.0, 0.0], ["Si", 1.33, 1.33, 1.21], ["Si", -1.3, -1.3, 1.3], ["Si", -1.21, 1.33, -1.33], ["Si", 1.33, -1.21, -1.33], ["Ge", -2.7, 0.02, -2.76], ["Ge", 2.76, 0.02, 2.7], ["Ge", 2.76, -2.7, -0.02], ["Ge", 0.02, -2.7, -2.76], ["Ge", -2.7, 2.76, -0.02], ["Ge", 0.02, 2.76, 2.7], ["Ge", -2.74, -2.74, 0.0], ["Ge", 0.0, -2.74, 2.74], ["Ge", -2.74, 0.0, 2.74], ["Ge", 2.79, 2.79, -0.03], ["Ge", 0.03, 2.79, -2.79], ["Ge", 2.79, 0.03, -2.79]]}, "notes": {"on all the methods": ["These values are for this defect alone, spread at random, with no clusters or precipitates. The higher concentrations may be far more than the crystal can dissolve.", "Scattering by the defect's spin, or by its hopping between equivalent distortions, is left out.", "Spin–orbit coupling is left out.", "In r²SCAN, the added resistivity at 1e20 per cm³ changes by 1.5% without the finest mesh of wavevectors, by relaxation times, and by 6% if the second neighbours' own force constants come from the strain alone.", "The real material's atoms are disordered, which scatters phonons strongly. This ordered model conducts much better, so a defect lowers its conductivity by a larger share.", "The pure crystal's own force constants and scattering rates were calculated once beforehand, in 105 core-hours, which the runs below leave out."]}, "run_times": ["r²SCAN relaxation in VASP, 2 runs (64 to 216 atoms): 851 to 2,137 s each on 32 vCPUs (AMD EPYC).", "r²SCAN relaxation in VASP (64 atoms): 140 s on 16 vCPUs (AMD EPYC).", "r²SCAN force constants in VASP, 2 runs (64 atoms): 723 to 1,755 s each on 16 vCPUs (AMD EPYC).", "the change in the force constants, and the supercell's stability, 4 runs: 1 to 2 s each on 4 vCPUs (AMD EPYC, Intel Xeon).", "r²SCAN force constants in VASP, 3 runs (216 atoms): 6,894 to 10,436 s each on 32 vCPUs (AMD EPYC).", "the T-matrix, and the Boltzmann equation in phono3py, 3 runs: 308 to 423 s each on 16 vCPUs (AMD EPYC, Intel Xeon).", "the scattering's phase shifts, for any resonances, 3 runs: 64 to 87 s each on 16 vCPUs (AMD EPYC, Intel Xeon).", "HSE06 relaxation in VASP, 2 runs (64 atoms): 1,503 to 3,278 s each on 16 vCPUs (Intel Xeon).", "HSE06 single point, with the orbitals' phases, in VASP (64 atoms): 1,586 s on 16 vCPUs (Intel Xeon).", "HSE06 force constants in VASP, 3 runs (64 atoms): 5,303 to 6,518 s each on 16 vCPUs (AMD EPYC, Intel Xeon).", "PBEsol relaxation in VASP (64 atoms): 261 s on 16 vCPUs (Intel Xeon).", "PBEsol force constants in VASP (64 atoms): 423 s on 16 vCPUs (AMD EPYC)."]}